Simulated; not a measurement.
{"material": "amorphous Sn₈Se₉₂", "family": "selector and phase-change alloys", "design": {"base": "Se", "second": "Sn", "second_percent": 8, "third": null, "third_percent": 0, "fourth": null, "fourth_percent": 0}, "nominal_atomic_percent": {"Se": 92.0, "Sn": 8.0}, "method": "One cell of this glass, which learned potentials quenched from the melt and DFT then relaxed. One cell's values scatter about the glass's. The melts were cooled under a load, which was chosen to bring six trial glasses near their measured densities. So fast a quench leaves more disorder than a real glass has, and the composition may really crystallise or unmix. The cells were relaxed in r²SCAN+rVV10 at one k-point, without spin, first by VASP and then more tightly by our DFT code, which moved this cell's atoms by up to 1.48 Å. The density, the neighbours, the spectrum and HSE06's levels are our DFT code's, of the cells as it left them. The moduli, the formation energy and any dielectric constant are VASP's, of the cells as VASP had left them. A cell counts as relaxed if no force is over 0.15 eV/Å. A learned potential proposes how the ions follow a strain or a field, and directions in which it slides are pinned. That can leave one cell's modulus a fifth too high. The moduli are Voigt's averages, an upper bound. Neighbours are counted within 0.4 Å of the sum of their covalent radii but not across four-membered rings, and their means are over the atoms. The mean bond length averages each kind of bond's median. The formation energy is from the elements' crystals and molecules, whose runs had their own cutoff and k-meshes, with no correction. The electrons' responses are plain r²SCAN's. The spectrum is our DFT code's, of independent electrons on a 2×2×2 mesh, with the empty bands raised by HSE06's shift. Tauc's line is fitted where α is 100,000 to 400,000 per cm. The index is at 1550 nm, from that spectrum alone. The index leaves out the defects' absorption, below the Tauc gap or under 0.25 eV in r²SCAN. From that cut up to the foot of the range of Tauc's fit, or to 0.2 eV above the cut if that is higher, ε₂ is capped by a curve of Tauc's form, (1 − cut/E)², which is scaled to meet the spectrum there, so that ε₂ falls to zero with no step. That shape is a choice. The cut, and the share of ε₂ that the cap keeps, are the whole glass's. A nearly gapless cell's index can be a fifth from the others'. In plain r²SCAN this cell's gap is 1.24 eV at Γ, but 1.12 eV on the spectrum's mesh, so a gap at Γ overstates its band gap.", "check_against_measurements": {"summary": "Against measurements on chalcogenide films and glasses, this method's mean error, and its root-mean-square error in a change, were: density 3% low and 4% (32 cases, and 1 with no value); Young's modulus 14% low and 20% (32 cases); index 7% high and 11% (18 cases); dielectric constant κ 4% high and 24% (8 cases, and 2 with no value); Tauc gap 22% low and 29% (27 cases). Over amorphous materials of all sorts, they were 1% high and 2% for 50 bond lengths, and 1% high and 13% for 53 coordination numbers. Between like materials the Tauc gap did no better than predicting no change. There were too few cases to judge dielectric constant κ. No formation energy or thermal conductivity was compared. The check didn't have the cap on the spectrum, or our DFT code's relaxation, spectra and levels, so the errors with those are untested.", "properties": {"density": {"bar": "met", "least_change_taken_as_resolved": "10%"}, "Young's modulus": {"bar": "missed, with an error in a change of 20%, against a bar of 13% and 44% for predicting no change", "least_change_taken_as_resolved": "22%"}, "refractive index": {"bar": "missed, with an error in a change of 11%, against a bar of 3.5% and 22% for predicting no change", "least_change_taken_as_resolved": "13%"}, "mean bond length": {"bar": "missed, with an error in a change of 2.7% among films, against a bar of 2% and 22% for predicting no change", "least_change_taken_as_resolved": "4%"}, "mean coordination number": {"bar": "missed, with an error in a change of 13% (15% among films), against a bar of 10% and 69% for predicting no change", "least_change_taken_as_resolved": "17%"}}, "failed": {"Tauc gap, between like materials": "an error in a change of 29%, against a bar of 9% and 24% for predicting no change"}}, "atoms_in_the_cell": {"Se": 92, "Sn": 8}, "density_g_per_cm3": 4.352, "youngs_modulus_gpa": null, "mean_coordination": 2.2, "mean_bond_length_angstrom": 2.431, "formation_energy_ev_per_atom": 0.007, "static_dielectric_constant": 9.723, "refractive_index": 2.708, "tauc_gap_ev": null, "bulk_modulus_gpa": null, "shear_modulus_gpa": null, "electronic_dielectric_constant": 7.168, "hse06_gap_between_levels_at_gamma_ev": 1.774, "failures": [], "structure_from_the_learned_potential": {"cubic_cell_side_angstrom": 14.623, "positions_angstrom": {"Se": [[4.17, 10.363, 11.584], [1.798, 8.371, 3.979], [0.512, 10.268, 8.541], [0.229, 4.737, 4.351], [2.504, 5.553, 2.376], [0.83, 5.684, 11.456], [4.367, 6.28, 5.654], [7.232, 3.899, 12.161], [12.102, 9.778, 14.063], [5.182, 8.446, 5.897], [4.6, 1.242, 5.026], [4.371, 5.631, 10.604], [11.707, 10.567, 6.004], [6.457, 12.218, 9.077], [2.819, 8.165, 14.059], [7.409, 7.376, 10.101], [4.367, 11.573, 8.259], [8.441, 14.312, 13.87], [10.381, 3.312, 2.809], [6.547, 1.699, 8.58], [3.369, 3.557, 7.822], [2.596, 4.404, 0.359], [11.222, 7.177, 12.048], [5.976, 7.374, 1.964], [1.159, 13.966, 9.634], [1.955, 2.84, 9.549], [8.308, 1.605, 4.956], [3.918, 10.721, 2.245], [7.836, 7.848, 6.599], [5.775, 3.189, 2.823], [14.374, 7.628, 12.389], [0.644, 7.29, 14.469], [10.472, 5.461, 10.588], [9.822, 9.17, 1.76], [5.792, 6.134, 8.856], [0.941, 10.938, 12.243], [8.907, 8.431, 3.82], [13.375, 6.345, 3.453], [5.991, 13.613, 10.963], [5.082, 3.497, 11.361], [10.583, 1.901, 11.074], [9.507, 8.695, 12.206], [9.916, 10.315, 10.429], [5.645, 12.788, 14.267], [12.799, 2.031, 13.977], [5.172, 13.678, 5.757], [6.756, 5.285, 13.999], [5.23, 14.582, 1.129], [11.31, 3.392, 12.739], [12.141, 9.99, 9.843], [9.618, 13.552, 7.726], [12.242, 1.804, 9.408], [13.0, 11.595, 2.617], [6.564, 9.009, 14.023], [14.34, 12.071, 7.273], [9.306, 6.715, 8.928], [12.787, 9.684, 4.173], [9.514, 12.263, 14.256], [13.927, 0.569, 3.002], [11.996, 13.46, 12.019], [1.319, 13.283, 0.539], [10.471, 5.18, 1.385], [6.728, 11.69, 3.008], [8.759, 12.678, 3.798], [1.596, 13.317, 6.626], [1.318, 6.768, 7.84], [11.069, 13.972, 5.936], [8.285, 0.741, 1.306], [12.776, 5.574, 1.314], [11.226, 1.658, 5.714], [7.873, 10.113, 7.24], [8.326, 5.327, 4.837], [4.234, 9.509, 9.404], [7.522, 0.651, 10.421], [2.688, 2.225, 5.983], [2.774, 0.844, 10.465], [1.306, 13.192, 12.845], [7.869, 3.57, 6.275], [13.854, 10.2, 0.998], [0.158, 1.948, 12.687], [3.717, 11.485, 0.027], [13.599, 1.676, 6.278], [14.547, 8.434, 7.096], [1.978, 12.838, 4.352], [13.648, 13.987, 0.932], [10.63, 1.334, 1.637], [1.572, 0.357, 3.407], [4.783, 1.412, 13.91], [13.901, 3.963, 6.398], [3.115, 9.796, 5.213], [14.535, 5.563, 9.365], [6.449, 10.481, 12.189]], "Sn": [[7.375, 14.594, 6.799], [5.036, 3.693, 0.446], [3.438, 8.054, 1.935], [7.89, 10.673, 0.929], [9.272, 10.576, 5.163], [5.959, 5.562, 3.745], [13.76, 0.353, 10.919], [13.008, 11.122, 11.993]]}}, "structure_relaxed_by_dft": {"cubic_cell_side_angstrom": 14.634, "positions_angstrom": {"Se": [[4.045, 10.459, 11.706], [1.558, 8.491, 4.156], [0.06, 10.213, 8.799], [0.411, 4.393, 4.346], [1.747, 5.619, 1.639], [1.669, 7.323, 10.611], [3.98, 6.268, 6.189], [7.519, 3.202, 13.147], [12.004, 9.671, 13.801], [4.533, 8.482, 6.529], [4.769, 0.934, 5.06], [5.028, 5.819, 11.794], [12.066, 10.785, 5.638], [6.948, 11.945, 9.067], [2.249, 8.619, 14.146], [6.88, 7.494, 8.998], [4.702, 11.725, 8.361], [8.396, 14.04, 13.887], [11.062, 2.893, 2.584], [7.561, 1.702, 8.595], [4.129, 3.112, 7.913], [2.974, 4.841, 14.431], [11.018, 6.436, 10.473], [5.408, 7.238, 2.226], [1.2, 14.381, 9.822], [2.654, 3.079, 9.711], [8.475, 1.52, 4.645], [3.866, 10.651, 2.323], [7.154, 8.608, 5.0], [4.03, 3.422, 3.431], [14.356, 7.961, 11.818], [0.431, 7.048, 13.895], [9.47, 4.913, 9.573], [9.055, 8.564, 1.711], [5.04, 6.11, 9.477], [0.682, 11.186, 12.055], [9.452, 8.689, 4.004], [13.738, 6.327, 3.831], [6.803, 13.541, 10.866], [5.447, 3.525, 12.108], [11.062, 2.756, 11.753], [9.802, 7.822, 11.898], [9.448, 9.779, 10.595], [5.558, 12.674, 14.32], [13.577, 3.017, 14.337], [5.628, 13.514, 5.962], [7.194, 4.191, 0.629], [5.204, 14.182, 1.477], [12.311, 4.382, 12.898], [11.616, 10.279, 9.842], [9.974, 13.271, 7.275], [12.416, 2.195, 9.876], [12.83, 11.61, 2.277], [6.546, 8.846, 14.022], [14.204, 12.286, 7.815], [8.446, 6.153, 7.859], [12.376, 9.584, 3.685], [9.461, 11.99, 14.362], [13.973, 0.587, 2.973], [12.016, 13.773, 12.345], [1.262, 13.072, 0.588], [10.567, 5.167, 2.128], [6.758, 11.854, 3.086], [8.87, 12.897, 3.532], [1.584, 13.106, 6.904], [0.902, 7.11, 7.068], [11.481, 14.074, 5.538], [8.437, 0.699, 1.18], [12.702, 6.054, 1.739], [11.487, 1.729, 5.87], [7.943, 9.837, 6.851], [7.847, 5.089, 4.181], [4.055, 9.746, 9.475], [8.527, 0.324, 10.237], [2.999, 1.632, 6.398], [2.947, 0.995, 10.78], [1.28, 13.309, 12.878], [8.192, 3.577, 5.905], [13.757, 10.271, 0.634], [0.642, 2.231, 12.9], [3.602, 11.316, 0.038], [13.759, 1.713, 6.689], [13.74, 8.532, 7.385], [1.658, 12.624, 4.602], [13.671, 14.01, 0.904], [10.678, 1.545, 0.731], [1.528, 0.108, 3.573], [3.886, 1.111, 0.246], [14.227, 3.972, 6.547], [3.172, 9.886, 5.05], [0.901, 5.791, 9.051], [6.399, 10.189, 12.125]], "Sn": [[7.817, 0.042, 6.624], [4.753, 3.403, 0.968], [2.94, 8.033, 1.944], [7.595, 10.651, 0.946], [9.537, 11.165, 5.308], [5.307, 5.528, 4.081], [13.899, 0.648, 11.352], [12.735, 11.336, 11.951]]}}, "structure_as_vasp_had_left_it": {"cubic_cell_side_angstrom": 14.693, "positions_angstrom": {"Se": [[4.222, 10.609, 11.72], [1.79, 8.545, 4.008], [0.153, 10.408, 8.75], [0.382, 4.569, 4.339], [2.241, 5.769, 1.978], [1.03, 6.14, 11.219], [4.141, 6.248, 5.611], [7.383, 3.055, 12.841], [12.035, 9.807, 14.025], [4.494, 8.336, 6.583], [4.596, 1.152, 5.166], [4.713, 5.677, 12.031], [11.779, 10.761, 5.946], [6.839, 12.312, 9.226], [2.607, 8.595, 14.056], [7.034, 7.491, 9.751], [4.644, 11.998, 8.397], [8.422, 14.415, 13.959], [10.933, 3.163, 2.697], [6.673, 1.736, 8.465], [3.546, 3.538, 7.913], [2.91, 4.771, 14.679], [11.142, 6.026, 10.232], [5.891, 7.504, 1.853], [1.32, 14.247, 9.783], [2.232, 3.052, 9.793], [8.283, 1.61, 4.761], [4.013, 10.818, 2.207], [6.89, 8.196, 6.149], [4.97, 3.601, 3.404], [14.236, 7.735, 12.272], [0.578, 7.292, 14.294], [9.37, 4.619, 9.627], [9.963, 9.309, 1.649], [4.88, 6.573, 9.877], [0.729, 11.066, 12.177], [9.146, 8.451, 3.668], [13.657, 6.394, 3.768], [6.561, 13.859, 11.018], [5.183, 3.387, 11.958], [11.113, 2.416, 11.469], [10.406, 7.315, 12.033], [9.792, 9.352, 11.004], [5.695, 12.885, 14.357], [13.486, 2.775, 14.174], [5.325, 13.657, 5.791], [7.248, 4.435, 0.037], [5.304, 14.312, 1.51], [12.271, 4.084, 12.653], [11.829, 10.06, 10.03], [9.668, 13.535, 7.553], [12.57, 1.904, 9.66], [13.084, 11.699, 2.52], [6.838, 9.017, 13.892], [14.316, 12.374, 7.636], [8.151, 6.082, 8.234], [12.839, 9.801, 4.111], [9.58, 12.384, 14.273], [14.052, 0.544, 2.959], [12.126, 13.733, 12.268], [1.302, 13.203, 0.536], [10.663, 5.305, 1.702], [6.828, 11.714, 2.947], [8.88, 12.724, 3.703], [1.657, 13.272, 6.818], [1.236, 7.078, 7.585], [11.153, 14.044, 5.778], [8.441, 0.767, 1.349], [12.886, 6.007, 1.592], [11.308, 1.674, 5.698], [7.888, 10.055, 7.108], [8.382, 5.343, 4.617], [4.122, 9.961, 9.497], [7.934, 0.888, 10.244], [2.71, 2.042, 6.265], [2.948, 0.994, 10.691], [1.328, 13.24, 12.88], [7.826, 3.604, 6.071], [13.811, 10.283, 0.853], [0.628, 2.086, 12.838], [3.778, 11.477, 14.654], [13.673, 1.574, 6.257], [14.433, 8.746, 7.043], [1.742, 12.694, 4.542], [13.759, 14.057, 0.85], [10.755, 1.475, 1.126], [1.568, 0.115, 3.475], [3.937, 1.22, 0.444], [14.275, 3.804, 6.431], [3.239, 9.955, 5.07], [0.089, 5.711, 9.177], [6.6, 10.413, 12.043]], "Sn": [[7.514, 0.027, 6.669], [4.983, 3.516, 0.857], [3.341, 8.198, 1.822], [7.947, 10.756, 0.802], [9.383, 10.602, 5.032], [5.999, 5.887, 3.764], [14.04, 0.468, 11.25], [12.863, 11.294, 12.063]]}}, "notes_on_the_results": {"why_null": "Values of tauc_gap_ev that aren't known to be sound are left out. Values of youngs_modulus_gpa, bulk_modulus_gpa and shear_modulus_gpa that aren't known to be sound are left out."}, "run_times": ["melt and quench on a learned NEP in LAMMPS, and an anneal on PET-MAD-S 1.6, 6 runs (100 atoms): 763 to 1,334 s each on 4 vCPUs (AMD EPYC, Intel Xeon).", "r²SCAN+rVV10 relaxation in our DFT code, 6 runs (100 atoms): 103 to 1,069 s each on 8 vCPUs (AMD EPYC, Intel Xeon).", "r²SCAN optical spectrum and HSE06 levels in our DFT code, 6 runs (100 atoms): 117 to 355 s each on 16 vCPUs (AMD EPYC, Intel Xeon)."]}